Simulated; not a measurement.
{"formula": "LuPd3", "space_group": "Pm-3m", "property": "relaxed structure and ground state", "method": {"name": "SCAN", "program": "VASP 6.6.1", "in_general": "The crystal is relaxed with density functional theory in VASP, a plane-wave PAW code, using SCAN, a meta-GGA functional, with spin. DFT starts from a learned potential's guess (PET-MAD or PET-OMat) where that lies near the starting structure, and from the starting structure too where the guess goes far. A few collinear magnetic orders are tried wherever a moment survives, and the relaxation keeps the starting symmetry unless such an order lowers it. All this is at 0 K, for perfectly ordered crystals, without zero-point energy, spin–orbit coupling, a Hubbard U or long-range dispersion forces. VASP gives the energies, forces and stresses, and our own optimiser moves the atoms and the cell, with the stress corrected for the finite cutoff."}, "values": {"volume_Å3_per_atom": 16.34, "density_g_per_cm3": 12.56, "formation_energy_eV_per_atom": -0.934, "band_gap_eV": 0.0, "magnetic_order": "none"}, "structure": {"cell": {"a": 4.028}, "sites": [["Lu", "1a", 0, 0, 0], ["Pd", "3c", 0, 0.5, 0.5]], "relaxed_in": "SCAN", "starting_structure": "a measured one from the Crystallography Open Database", "before_relaxation": {"space_group": "Pm-3m", "cell": {"a": 4.029}, "sites": [["Lu", "1a", 0, 0, 0], ["Pd", "3c", 0, 0.5, 0.5]]}}, "measured": ["Measured at an unlisted temperature: a = 4.029 Å (Erdmann and Keller, Journal of Solid State Chemistry 7, 40, 1973; COD 1523562). The relaxed volume is 0.1% smaller."], "notes_on_the_results": {"notes": ["Relaxed LuPd₃: space group Pm-3m, 4 atoms in the primitive cell, 16.34 Å³ per atom, 12.56 g/cm³", "Neighbours: Lu has 12 Pd at 2.85 Å [cuboctahedron]. Pd has 4 Lu at 2.85 Å and 8 Pd at 2.85 Å [cuboctahedron].", "Formation energy: −0.934 eV per atom, from hcp Lu (space group P6_3/mmc, ferromagnetic in SCAN, unlike the real metal) and fcc Pd (space group Fm-3m, ferromagnetic in SCAN, unlike the real metal).", "Magnetism: no moments. No lower state came from starting with parallel spins.", "Band gap (SCAN): none, so it is a metal. The density of states at the Fermi level, averaged over about 0.1 eV, is 0.57 per eV per atom."]}, "run_times": {"this_calculation": ["VASP, SCAN single point, 3 runs (4 atoms, light settings): from 81 s (500 k-points) to 2.9 min (500 k-points, spin-polarised) on 4 vCPUs (Intel Xeon), summing to 5.8 min.", "The learned potential PET-OMat, finite-difference Hessian to precondition DFT's relaxation, 2 runs (4 atoms): 8 to 10 s each on 4 vCPUs (AMD EPYC).", "VASP, SCAN relaxation (4 atoms, 500 k-points, 3 steps): 4.5 min on 4 vCPUs (Intel Xeon).", "VASP, SCAN relaxation (4 atoms, 13×13×13 k-mesh, 3 steps): 5.3 min on 16 vCPUs (AMD EPYC).", "VASP, SCAN single point with band energies (4 atoms, 686 k-points, bands at 78 k-points): 4.8 min on 4 vCPUs (Intel Xeon).", "Together these used 2.4 vCPU-hours."]}}